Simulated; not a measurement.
{"formula": "Cs3Na2I3Br2", "space_group": "I4/mmm", "property": "refractive index and optical absorption", "method": {"name": "r²SCAN with spin–orbit coupling, by independent particles, with the shift that would give HSE06's gap without the coupling, and without excitons, local fields or phonons", "program": "dft", "known_error": "In our tests it missed 15 measured gaps of compounds of Tl, Pb or Bi by 0.4 eV on average, mostly too low, and eight refractive indices were 4% too high."}, "notes": ["Each transition is smeared by 0.1 eV, which limits how well an onset is placed.", "The onsets rest on HSE06's gap, which is too narrow in such halides, and leave out excitons, which lower a real edge and so take back part of that error. In our tests on five, that gap lay from 1.5 eV under the measured edge of absorption to 0.3 above it.", "The remaining notes are on the crystal's structure and ground state.", "The gap of a halide in r²SCAN+rVV10 is typically 25 to 35% too narrow, by our tests.", "With spin–orbit coupling a gap in r²SCAN+rVV10 is usually too narrow, so it needn't be nearer the real one than the gap without."], "structure": {"cell": {"a": 5.483, "c": 29.711}, "sites": [["Cs", "2a", 0, 0, 0], ["Cs", "4e", 0, 0, 0.3634], ["Na", "4e", 0, 0, 0.2245], ["I", "2b", 0, 0, 0.5], ["I", "4e", 0, 0, 0.1241], ["Br", "4d", 0, 0.5, 0.25]], "relaxed_in": "r²SCAN+rVV10", "starting_structure": "a calculated one from the Alexandria database"}, "values": {"refractive_index_at_long_wavelengths": 1.69, "electronic_permittivity": 2.86, "refractive_index_at_589_nm": 1.73, "birefringence_at_long_wavelengths": 0.002, "birefringence_at_589_nm": 0.001, "abbe_number": 28, "onset_of_direct_absorption_at_1_per_μm_eV": 4.61, "onset_above_band_gap_eV": 0.27, "onset_of_direct_absorption_at_10_per_μm_eV": 5.46, "direct_absorption_at_589_nm_per_μm": 0, "efficiency_of_an_ideal_solar_cell_0.5_μm_thick_by_direct_absorption_percent": 0.0}, "ground_state": {"method": "r²SCAN+rVV10", "program": "dft", "energy_above_hull_meV_per_atom": 61, "magnetic_order": "none"}, "notes_on_the_results": {"notes": ["Every transition is moved up by 0.38 eV, which without the coupling would make the least direct gap 4.65 eV, as in HSE06. The coupling narrows r²SCAN's least direct gap by 0.31 eV, to 3.97 eV, which the shift makes 4.34 eV. It narrows r²SCAN's band gap by 0.31 eV, and the same change turns the 4.65 eV in HSE06 into 4.34 eV.", "Some polarisation reaches 1 per μm at 4.58 eV, and at 4.66 eV all of them do, a spread of 0.09 eV. By axis, it is first reached at 4.66 eV across c and 4.58 eV along c.", "Up to 11 eV, the mean ε₂, smoothed by 0.1 eV, has a peak of 3.8 at 7.7 eV.", "Without the coupling, by the same functional and shift, absorption would reach 1 per μm at 4.88 eV, which is 0.23 eV above its band gap of 4.65 eV; the index at 589 nm would be 1.72; the Abbe number would be 28.3; a film's efficiency would be 0.0%."]}, "run_times": {"this_property": ["r²SCAN single point, 2 runs (10 atoms): 10 s (25 k-points) and 18 s (100 k-points) on 4 vCPUs (Intel Xeon).", "r²SCAN single point with band energies, 2 runs (10 atoms, 25 k-points): 11 s (bands at 6 k-points) and 18 s (bands at 29 k-points) on 4 vCPUs (Intel Xeon).", "HSE06 single point with band energies (10 atoms, 25 k-points, bands at 4 k-points): 27 s on 16 vCPUs (Intel Xeon).", "r²SCAN+SOC single point with band energies (10 atoms, 25 k-points, with a search for the band edges over many further k-points): 11 s on 16 vCPUs (Intel Xeon).", "r²SCAN+SOC single point with independent-particle optics (10 atoms, 49 k-points, 3,136-point k-mesh for the optics, 258 bands): 28 min on 16 vCPUs (Intel Xeon).", "r²SCAN single point with independent-particle optics (10 atoms, 49 k-points, 3,136-point k-mesh for the optics, 129 bands): 94 s on 16 vCPUs (Intel Xeon).", "r²SCAN single point with independent-particle optics (10 atoms, 49 k-points, 129 bands, k·p interpolation between the k-points): 89 s on 4 vCPUs (Intel Xeon).", "Together these used 8.3 vCPU-hours."]}}